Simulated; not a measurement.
{"formula": "Zr3RhIr2Ga3", "space_group": "P-62m", "property": "optical response and colour of a metal", "method": {"name": "r²SCAN", "program": "dft", "known_error": "In our tests on 21 metals, its reflectance near 633 nm missed the measured one by 4 percentage points in the median, but by 19 to 28 in copper, TiN and AuAl₂, and in an earlier test by 38 in VN."}, "notes": ["The spectrum is that of independent particles, without local fields or spin–orbit coupling. The free electrons' damping isn't calculated, but taken as 0.1 eV. The transitions between bands are smeared by 0.1 eV, and their lifetimes, which would smooth peaks and dips, are left out.", "A reflectance is a flat surface's at normal incidence, and the colour is that of its mirror reflection in daylight. They and ε are means over polarisations. The film is free-standing and has that mean ε, and the sunlight is AM1.5G. The sphere is far smaller than the wavelength, and a value for a range is a mean over photon energy.", "The lowest plasmon is taken as the first energy at which ε₁ rises through zero with an ε₂ under 2, or under 5 if that zero is sharp. The strongest peak of energy loss can lie far higher. Over 8 eV ε₁ often grazes zero, so the plasmon can be many eV wide, and another zero could have counted. Its energy hasn't been tested against measurement."], "values": {"unscreened_plasma_energy_of_free_electrons_eV": 3.45, "least_unscreened_plasma_energy_over_polarisations_eV": 2.36, "polarisation_of_plasmon_and_onset": "along c", "lowest_plasmon_eV": 17.13, "interband_onset_eV": null, "reflectance_percent": {"450 nm": 53, "550 nm": 52, "633 nm": 48, "650 nm": 47}, "permittivity_at_633_nm": {"ε1": 17, "ε2": 19}, "interband_ε2": {"0.5 eV": 76, "0.75 eV": 38, "1 eV": 18, "1.25 eV": 13, "1.5 eV": 10, "2 eV": 20, "3 eV": 18, "5 eV": 12}, "colour_CIELAB": {"L*": 77, "a*": -4, "b*": -1, "C*": 4}, "sunlight_absorbed_by_an_opaque_piece_percent": 47, "daylight_through_a_10_nm_film_percent": 17, "width_of_hyperbolic_range_eV": 0.0, "absorption_of_a_small_sphere_in_water_um2_per_um3": {"400 to 700 nm": 9.6, "700 to 1350 nm": 6.3}, "mean_interband_ε2_from_800_to_2500_nm": 28}, "structure": {"cell": {"a": 7.226, "c": 3.395}, "sites": [["Zr", "3f", 0.3983, 0, 0], ["Rh", "1a", 0, 0, 0], ["Ir", "2d", "1/3", "2/3", 0.5], ["Ga", "3g", 0.733, 0, 0.5]], "relaxed_in": "r²SCAN", "starting_structure": "a calculated one from the Open Quantum Materials Database"}, "ground_state": {"method": "r²SCAN", "program": "dft", "energy_above_hull_meV_per_atom": 0, "magnetic_order": "none"}, "notes_on_the_results": {"notes": ["The free electrons' plasma energy is 3.45 eV (2.4 across c and 5.0 along c). The plasmon is given for light polarised along c, where the crystal conducts best. That polarisation's ε₁ first rises through zero at 1.47 eV, but with an ε₂ of 7.8 that is too damped to count as a plasmon. The lowest zero that is sharp, or has little loss, is the plasmon at 17.13 eV.", "Up to 8 eV, the mean ε₂ of the transitions between bands has a local peak of 28 at 2.5 eV. For light polarised along c, the ε₂ of the transitions between bands is already over 1 at 0.3 eV, the lowest energy that is looked at, so no onset is given. A clear window, in which it stays under 1 just above the plasmon, is looked for only where the plasmon lies under 5 eV.", "At 633 nm, depending on the polarisation, it reflects 49% across c and 46% along c, a contrast of 3 points.", "Between 0.5 and 5 eV, a small sphere of it in water absorbs with its most prominent peak at 1.42 eV, where its cross-section for each volume is 9.6 μm² per μm³ and ε is −2.1 + 8.4i for the polarisation that absorbs most. By 5 eV that cross-section has risen further, to 43. The sphere's plasmon needs ε₁ near −3.5 and a small ε₂.", "From 4.22 eV to 4.67 eV, ε₁ is negative for one polarisation and positive for another, and that is the widest of several such stretches. But to count as hyperbolic it has to be larger in size than ε₂ in both, and no such range is 0.05 eV wide. Within that stretch it comes nearest at 4.36 eV, where ε is 2.1 + 14i across c and −2.6 + 15i along c."]}, "run_times": {"this_property": ["r²SCAN single point with independent-particle optics (9 atoms, 468 k-points, 142 bands, k·p interpolation between the k-points): 78 s on 4 vCPUs (AMD EPYC)."]}}